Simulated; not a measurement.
{"formula": "TaTeO5", "space_group": "P1", "property": "electronic permittivity and Born charges", "method": {"name": "HSE06 perturbation theory, with the ions held, on the structure from r²SCAN", "program": "dft", "known_error": "In our tests of HSE06 on 19 crystals without moments, the electronic permittivity was typically 2% from the measured one, and at worst 35% too low."}, "notes": ["The indices and the reflectance, at normal incidence, hold well below the gap and above the vibrations, and the polarisability is by Clausius and Mossotti's relation. A single permittivity is a mean over directions, and the single index and the reflectance follow from the mean electronic permittivity. The principal indices are listed lowest first, and the birefringence is their spread.", "Tensors have x along a and y in the plane of a and b, and a Born tensor is that of the atom at its site's listed position, with a row for each direction of the field. An element's sites are numbered in the structure's order.", "The structure's stability wasn't tested in HSE06.", "The values leave out spin–orbit coupling.", "The remaining notes are on the crystal's structure and ground state.", "The gap in r²SCAN is typically 20 to 30% too narrow, by our tests."], "values": {"electronic_permittivity": 4.78, "refractive_index": 2.19, "principal_refractive_indices": [2.074, 2.197, 2.286], "birefringence": 0.211, "reflectance_below_the_gap": 0.139, "electronic_polarisability_Å3_per_formula_unit": 11.6, "electronic_permittivity_tensor": [[4.59, 0.37, -0.21], [0.37, 4.94, -0.03], [-0.21, -0.03, 4.82]], "born_charges_e": [{"site": "Ta1", "mean": 6.63, "tensor": [[6.34, 0.1, 0.17], [1.19, 6.97, 0.33], [-0.29, 0.38, 6.56]]}, {"site": "Ta2", "mean": 7.08, "tensor": [[7.11, 0.59, -0.24], [1.11, 7.1, -0.2], [-0.98, -0.26, 7.02]]}, {"site": "Te1", "mean": 6.58, "tensor": [[6.43, 0.02, -0.14], [0.47, 6.64, 0], [-0.28, -0.55, 6.68]]}, {"site": "Te2", "mean": 5.92, "tensor": [[4.95, 1.6, -1.38], [0.21, 6.51, -0.31], [-0.48, 0.08, 6.3]]}, {"site": "O1", "mean": -2.23, "tensor": [[-2.37, 1.07, -0.77], [1.5, -2.61, 0.87], [-0.77, 0.55, -1.73]]}, {"site": "O2", "mean": -2.6, "tensor": [[-1.8, 0.62, -0.49], [0.51, -2.68, -0.61], [-0.34, -0.85, -3.32]]}, {"site": "O3", "mean": -2.54, "tensor": [[-2.65, -1.35, 1.15], [-1.38, -2.64, 1.08], [1.04, 1.04, -2.32]]}, {"site": "O4", "mean": -2.92, "tensor": [[-3.66, -1.8, 1.67], [-2.31, -2.79, 1.69], [1.81, 1.45, -2.32]]}, {"site": "O5", "mean": -2.66, "tensor": [[-1.84, 0.64, -0.43], [0.83, -3.18, -0.93], [-0.02, -0.94, -2.97]]}, {"site": "O6", "mean": -2.47, "tensor": [[-1.64, 0.33, -0.34], [0.09, -2.23, -0.94], [-1.01, -0.34, -3.54]]}, {"site": "O7", "mean": -2.61, "tensor": [[-4.0, -1.43, 0.92], [-1.71, -2.37, 0.97], [0.89, 0.76, -1.45]]}, {"site": "O8", "mean": -2.61, "tensor": [[-3.33, -1.55, 0.99], [-1.49, -2.47, 0.79], [1.23, 1.03, -2.03]]}, {"site": "O9", "mean": -2.76, "tensor": [[-1.87, 1.12, 0.28], [1.18, -4.04, -1.26], [0.55, -1.45, -2.39]]}, {"site": "O10", "mean": -2.79, "tensor": [[-1.67, 0.05, -1.38], [-0.2, -2.21, -1.49], [-1.34, -0.89, -4.5]]}]}, "structure": {"cell": {"a": 4.83, "b": 5.51, "c": 7.335, "alpha": 69.7, "beta": 73.77, "gamma": 76.38}, "sites": [["Ta", "1a", 0, 0, 0], ["Ta", "1a", 0.0314, 1.002, 0.5026], ["Te", "1a", 0.4866, 0.5218, 0.7205], ["Te", "1a", 0.5301, 0.506, 0.2197], ["O", "1a", 0.1669, 0.6626, 0.1496], ["O", "1a", 0.1944, 0.8272, 0.7694], ["O", "1a", 0.206, 0.2958, 0.8259], ["O", "1a", 0.3372, 0.2081, 0.3904], ["O", "1a", 0.3469, 0.6736, 0.4727], ["O", "1a", 0.6279, 0.3913, 0.9635], ["O", "1a", 0.6537, 0.8955, 0.0303], ["O", "1a", 0.7609, 0.7517, 0.6135], ["O", "1a", 0.7664, 0.2618, 0.6134], ["O", "1a", 0.9585, 0.0853, 0.2426]], "relaxed_in": "r²SCAN", "starting_structure": "a calculated one from the Alexandria database"}, "ground_state": {"method": "r²SCAN", "program": "dft", "energy_above_hull_meV_per_atom": 64, "magnetic_order": "none"}, "run_times": {"this_property": ["HSE06 single point (14 atoms, 30 k-points): 21 s on 16 vCPUs (Intel Xeon).", "HSE06 DFPT permittivity and Born charges with their ground state (14 atoms, 30 k-points, further k-points of its own for the field's response): 73 s on 16 vCPUs (AMD EPYC).", "Together these used 25 vCPU-minutes."]}}